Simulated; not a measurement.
{"formula": "AgAlSiO4", "space_group": "I-4", "property": "lattice thermal conductivity", "of": {"temperature_K": 600}, "method": {"name": "the phonons' Boltzmann equation with three-phonon, four-phonon and isotope scattering, and wave-like tunnelling between branches, on forces from r²SCAN", "program": "The DFT code, phono3py 4.13 and FourPhonon 1.3, with our own scripts for the force constants", "known_error": "In our test of r²SCAN near 300 K on 7 crystals with such strongly damped phonons, it was typically a factor of 1.4 from the measured value, and mostly too low."}, "notes": ["The crystal is taken as perfectly ordered, and any mixing of its elements on one kind of site, as in a solid solution, would usually lower the conductivity, and greatly if their masses differ widely.", "The conductivity is a mean over directions, for the perfect lattice as it is at 0 K, whether or not that survives to this temperature.", "The force constants were fitted to the forces in 206 randomly displaced supercells, with Born charges found by perturbation theory with r²SCAN.", "The strongest bonds set the cubic forces' share, which says little of a loosely held atom.", "The carriers' medians are weighted by the heat that each mode carries, and that of the free path needn't be the product of the other two. These medians follow whichever modes still carry the heat, so more scattering can raise them.", "Branches are counted from the lowest at each wavevector.", "The phonons' mesh has 1,694 wavevectors, and a listed mode's share of the heat is that of all its equivalent wavevectors together. The modes nearest Γ also stand for the longer waves that the mesh misses, so their shares, and those of the lowest frequencies, depend on the mesh. The four-phonon rates are sampled at random, so the lifetime and share of a mode that is scattered mostly that way can be far off.", "Tunnelling between branches is in the conductivity, and is left out of the shares of the heat and of the medians.", "Wavevectors q are in the reciprocal axes of the conventional cell.", "The remaining notes are on the crystal's structure and ground state.", "r²SCAN puts Cu's and Ag's filled d levels too high, so such a compound's gap is typically 0.8 to 1.5 eV too narrow, and can close."], "caution": "Some of these results are doubtful; see the notes after them.", "structure": {"cell": {"a": 4.991, "c": 7.614}, "sites": [["Ag", "2a", 0, 0, 0], ["Al", "2b", 0, 0, 0.5], ["Si", "2c", 0, 0.5, 0.25], ["O", "8g", 0.1246, 0.2633, 0.3716]], "relaxed_in": "r²SCAN", "starting_structure": "a calculated one from the Alexandria database"}, "values": {"conductivity_W_per_m_K": 2.3, "conductivity_by_axis_W_per_m_K": {"a": 2.3, "b": 2.3, "c": 2.1}, "isotopically_pure_conductivity_W_per_m_K": 2.3, "conductivity_in_100_nm_grains_W_per_m_K": 2.0, "conductivity_by_axis_within_one_100_nm_grain_W_per_m_K": {"a": 2.0, "b": 2.0, "c": 1.9}, "frequency_below_which_heat_is_carried_in_100_nm_grains_cm-1": {"50%": 146, "90%": 495}, "percent_of_heat_by_the_lowest_three_branches_in_100_nm_grains": 39, "lattice_thermal_diffusivity_mm2_per_s": 0.84, "isochoric_heat_capacity_MJ_per_m3_K": 2.68, "heat_carriers": {"median_free_path_nm": 1.9, "median_speed_km_per_s": 2.6, "median_lifetime_ps": 0.78, "percent_of_heat_capacity_that_carries_half_the_heat": 4.4}, "frequency_below_which_heat_is_carried_cm-1": {"50%": 108, "90%": 426}, "percent_of_heat_by_frequency_cm-1": {"0 to 100": 49, "100 to 200": 18, "200 to 300": 13, "300 to 400": 9, "400 to 500": 3, "500 to 600": 4, "over 600": 4}, "percent_of_heat_by_branch": {"1": 19, "2": 19, "3": 10, "4": 6, "5": 6, "6": 9, "7 to 21": 31}, "modes_that_carry_the_most_heat": [{"branch": 1, "at": "q = (1/11, 0, 0)", "equivalent_wavevectors": 4, "frequency_cm-1": 15, "speed_km_per_s": 2.5, "lifetime_ps": 62, "percent_of_heat": 4.1}, {"branch": 2, "at": "q = (1/11, 0, 0)", "equivalent_wavevectors": 4, "frequency_cm-1": 18, "speed_km_per_s": 2.9, "lifetime_ps": 43, "percent_of_heat": 3.8}, {"branch": 1, "at": "q = (1/11, 0, 1/7)", "equivalent_wavevectors": 8, "frequency_cm-1": 21, "speed_km_per_s": 2.2, "lifetime_ps": 37, "percent_of_heat": 3.3}, {"branch": 3, "at": "q = (1/11, 0, 0)", "equivalent_wavevectors": 4, "frequency_cm-1": 35, "speed_km_per_s": 5.4, "lifetime_ps": 9.1, "percent_of_heat": 2.9}, {"branch": 2, "at": "q = (1/11, 0, 1/7)", "equivalent_wavevectors": 8, "frequency_cm-1": 26, "speed_km_per_s": 2.8, "lifetime_ps": 14, "percent_of_heat": 2.2}, {"branch": 2, "at": "q = (1/11, 1/11, 1/7)", "equivalent_wavevectors": 8, "frequency_cm-1": 32, "speed_km_per_s": 2.7, "lifetime_ps": 15, "percent_of_heat": 1.9}, {"branch": 1, "at": "q = (1/11, 1/11, 1/7)", "equivalent_wavevectors": 8, "frequency_cm-1": 26, "speed_km_per_s": 2.3, "lifetime_ps": 21, "percent_of_heat": 1.8}, {"branch": 3, "at": "q = (1/11, 0, 1/7)", "equivalent_wavevectors": 8, "frequency_cm-1": 47, "speed_km_per_s": 4.5, "lifetime_ps": 4.2, "percent_of_heat": 1.6}], "heat_capacity_weighted_anharmonic_linewidth_percent_of_frequency": 5.7, "cubic_forces_at_classical_thermal_displacements_percent_of_harmonic": 20, "four_phonon_percent_of_heat_carrying_phonons_scattering": 21, "tunnelling_percent_of_conductivity": 23}, "ground_state": {"method": "r²SCAN", "program": "dft", "energy_above_hull_meV_per_atom": 30, "magnetic_order": "none"}, "notes_on_the_results": {"notes": ["The conductivity would be 22% higher without four-phonon scattering, and unchanged in the relaxation-time approximation.", "Our own correction for the longest sound waves, which phono3py's mesh samples poorly, gives 8% of the conductivity.", "The grains' walls are taken to scatter every phonon. The conductivity in grains includes 0.52 W/(m K) of tunnelling, which was calculated again with the walls' scattering added to the modes' widths. The values by axis within one grain include tunnelling.", "Tunnelling isn't calculated again for the mean values without four-phonon scattering and with one isotope of each element, but is held at 0.52 W/(m K).", "By the fitted force constants, the lowest optical mode at Γ is 81 cm⁻¹, moving the atoms mostly along c, with 52% of its kinetic energy on Ag, 26% on O and 12% on Al; and the lowest mode of the waves that double the cell, at q = (1/2, 0, 1/2), is 43 cm⁻¹, moving the atoms mostly along c, with 74% of its kinetic energy on Ag and 15% on O. A mode can be low because its atoms are heavy, so these shares needn't show which atom is held most loosely.", "At 600 K its phonons are strongly damped. Heat then also shifts their frequencies, which is left out, and can change the value by a third or more.", "A separate calculation of its harmonic spectrum, by frozen waves, found no imaginary mode at its own wavevectors."]}, "run_times": {"this_property": ["Drawing of randomly displaced supercells: 2 s on 4 vCPUs (AMD EPYC).", "r²SCAN single point, 210 runs: from 5 s (21 atoms, 12 k-points) to 20 s (35 atoms, 16 k-points) on 4 vCPUs (AMD EPYC), summing to 35 min.", "r²SCAN DFPT permittivity and Born charges with their ground state (7 atoms, 5×5×5 k-mesh, further k-points of its own for the field's response): 11 s on 4 vCPUs (AMD EPYC).", "phono3py and FourPhonon, phonon Boltzmann transport with three-phonon scattering and randomly sampled four-phonon processes, after a fit of force constants to given forces (7 atoms, 1,694 three-phonon q-points): 3.8 min on 16 vCPUs (Intel Xeon).", "Together these used 3.4 vCPU-hours."]}}